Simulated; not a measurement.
{"series": "Guests making the same hops into vacancies of amorphous Zr₄₁Si₁₁N₄₈, in which only the guest changes", "guest": "Si", "host": "amorphous Zr₄₁Si₁₁N₄₈", "what": "One Si atom on a site of Zr, hopping into a vacancy of that site's element beside it. A real glass needn't diffuse by vacancies, which can close up, above all when it's warm.", "method": "Plane-wave PAW DFT in our DFT code, in neutral cells at the host's own lattice, with a Gaussian smearing of 0.1 eV and no vibrational terms. r²SCAN relaxed the atoms to about 0.025 eV/Å, and ran climbing-image elastic bands to 0.06, at the one k-point (¼, ¼, ¼) and without the program's default test that a top has only one unstable direction. Its energies are single points with a search for lower electronic states, on a shifted 2×2×2 mesh, with a smooth cutoff centred on 510 eV, and are extrapolated to no smearing. PBEsol and RPBE have the same structures, scaled to the host's volume in that functional, with no relaxation or search of their own, so a very low barrier can come out negative. They start from r²SCAN's state, or for a foreign guest from V to Ni afresh, with a moment on it.", "search": "The learned potential PET-MAD-S 1.6 tried 24 random vacancies, each with up to three of its nearest like atoms. 19 stayed open at both ends of a hop with a barrier, and each took its easiest such hop. r²SCAN ran 11 of them for the host's own atom, and these are among those that it confirmed. So they aren't a fair sample of all its sites, and probably favour that atom over a guest. A guest starts from that atom's band. The potential also relaxed three bowed paths for it, and r²SCAN ran the lowest that went another way, if that was about as low. Other neighbours' hops, and the vacancy's way back round the guest, weren't tried.", "definitions": "The substitution energy is that of exchanging a host atom for the guest, with both elements as reservoirs. It and the binding count from any lower state to which the host relaxed once its atom was put back (host_settled_by_eV). A vacancy's formation energy is against its own element too. The binding is positive where the guest makes the vacancy cheaper to form. The barrier is the path's top over its start. The activation over the host's own atom is the guest's barrier, less that atom's on the same hop and less the binding. An element's reference is its crystal, relaxed in each functional: diamond-type Si; hexagonal close-packed Zr. A rate is (kT/h) exp(−barrier/kT), with that prefactor assumed, for a guest that is already at the start. It ignores the hop back, and so is no rate of diffusion. Neighbours lie within 0.45 Å of the sum of the two covalent radii. Charges and volumes are Bader's, and are null where the program warned of unstable basins at or beside the guest, and for Be, whose charges proved erratic. Moments are Hirshfeld's, and in a host that is otherwise no magnet a small one on the cell alone may be an artefact. atoms_near lists those within 3.6 Å of the guest, by their x, y and z from it in Å. band is at the one k-point, and gives each image's distance of the guest from its start in Å, and its energy in eV. Of the other bands, an unfinished one was usually stopped as too high, so its top is no saddle, and one to no well ends under 0.05 eV below its top. band's_warnings are the program's own codes. estimated_change_at_a_relaxed_volume_eV comes from the pressures and the bulk modulus, and isn't included in any value.", "lab_check": "This sort of host hasn't been checked. In metallic glasses, changes between guests in the main method's mean activation over the host's own atom missed those in measured activation energies of diffusion by 105% of their size.", "known_errors": "Sites differ, and one guest's barriers in one host scatter by a median 60% of their mean. A missed path leaves a barrier too high. Twice as many bowed paths from another seed moved 48 barriers by a mean of 0.000 eV (0.0% of their mean size). Going from the one k-point to the mesh moved 1309 barriers of voids and vacancies by a mean of 0.05 eV (5% of their mean size), and a 3×3×3 mesh then moved 16 voids' barriers by a mean of 0.02 eV (1% of their mean size). VASP's r²SCAN, on the same structures, differed from 23 barriers by a mean of 0.005 eV (0.5% of their mean size). The test of a top's order left 13 voids' barriers unchanged, 12 of them in metallic glasses. Three more, in trial cells of nitrides, gave no comparison, as the repeat found a lower start. No larger cell was tried.", "the_host": {"cells": "3 periodic cells with no surface, chosen from four or five for a low energy and no strong Bragg peak, though so small a cell can be partly ordered or demixed. Learned potentials quenched them from the melt (NEP89, under 1 GPa, at about 100 and 500 K/ps; PET-MAD-S 1.6 at about 200 K/ps), with springs to keep hot anions from pairing. The learned PET-MAD-S 1.6 annealed each briefly and kept whichever of 430 or more local disturbances, swaps of unlike atoms among them, lowered it, and r²SCAN relaxed it to about zero stress. Such a glass can still settle further, and a deposited film can be more porous, less pure or crystalline.", "atoms_in_a_cell": {"N": 54, "Si": 12, "Zr": 46}, "in_r²SCAN_without_spin": {"density_g_cm3": 5.44, "one_cell's_rough_bulk_modulus_GPa": 140, "states_at_the_Fermi_level_per_eV_and_atom": 0.15}}, "over_the_hops": {"on_Zr_sites": {"substitution_energy_eV": {"count": 4, "mean": {"r²SCAN": 2.35, "PBEsol": 2.23, "RPBE": 2.24}, "r²SCAN's_range": [1.81, 2.73], "r²SCAN's_standard_error": 0.21, "methods'_agreement_beyond_0.05_eV": {"on_each_member's_sign": {"agree": 4, "disagree": 0}, "on_each_pair's_order": {"agree": 6, "disagree": 0}}}, "binding_to_the_vacancy_eV": {"count": 3, "mean": {"r²SCAN": 0.16, "PBEsol": 0.17, "RPBE": 0.18}, "r²SCAN's_range": [-0.14, 0.6], "r²SCAN's_standard_error": 0.23, "methods'_agreement_beyond_0.05_eV": {"on_each_member's_sign": {"agree": 2, "disagree": 0, "too_close_to_tell": 1}, "on_each_pair's_order": {"agree": 3, "disagree": 0}}}, "barrier_eV": {"count": 4, "mean": {"r²SCAN": 1.6, "PBEsol": 1.47, "RPBE": 1.46}, "r²SCAN's_range": [0.54, 2.54], "r²SCAN's_standard_error": 0.45, "methods'_agreement_beyond_0.05_eV": {"on_each_member's_sign": {"agree": 4, "disagree": 0}, "on_each_pair's_order": {"agree": 6, "disagree": 0}}}, "activation_over_the_host's_own_atom_eV": {"count": 3, "mean": {"r²SCAN": -0.7, "PBEsol": -0.91, "RPBE": -0.68}, "r²SCAN's_range": [0.06], "r²SCAN's_standard_error": 0.41, "methods'_agreement_beyond_0.05_eV": {"on_each_member's_sign": {"agree": 2, "disagree": 1}, "on_each_pair's_order": {"agree": 3, "disagree": 0}}}}}, "hops": [{"hop": 1, "cell": 1, "between_sites_of": "Zr", "barrier_eV": {"r²SCAN": 2.54, "PBEsol": 2.39, "RPBE": 2.33}, "end_over_start_eV": {"r²SCAN": 2.01, "PBEsol": 2.1, "RPBE": 1.9}, "substitution_energy_eV": {"r²SCAN": 1.81, "PBEsol": 1.71, "RPBE": 1.72}, "binding_to_the_vacancy_eV": {"r²SCAN": -0.14, "PBEsol": -0.18, "RPBE": -0.1}, "activation_over_the_host's_own_atom_eV": {"r²SCAN": 0.06, "PBEsol": -0.2, "RPBE": -0.08}, "barrier_of_the_host's_own_atom_eV": {"r²SCAN": 2.61, "PBEsol": 2.78, "RPBE": 2.51}, "vacancy's_formation_energy_with_no_guest_eV": {"r²SCAN": 1.91, "PBEsol": 2.04, "RPBE": 1.53}, "log10_of_the_hop's_rate_per_s": {"100 °C": {"r²SCAN": -21.4, "PBEsol": -19.4, "RPBE": -18.6, "spread": 2.8}, "400 °C": {"r²SCAN": -5.8, "PBEsol": -4.8, "RPBE": -4.3, "spread": 1.5}}, "in_r²SCAN": {"with_no_vacancy": {"distance_from_the_site_Å": 0.5, "neighbours": {"N": {"count": 3, "shortest_Å": 1.75, "mean_Å": 1.77}, "Si": {"count": 1, "shortest_Å": 2.35, "mean_Å": 2.35}, "Zr": {"count": 3, "shortest_Å": 2.84, "mean_Å": 3.07}}, "charge_e": 2.29, "volume_Å³": 6.9, "moment_μB": 0.0}, "at_the_start": {"neighbours": {"N": {"count": 3, "shortest_Å": 1.74, "mean_Å": 1.77}, "Si": {"count": 1, "shortest_Å": 2.37, "mean_Å": 2.37}, "Zr": {"count": 2, "shortest_Å": 2.85, "mean_Å": 3.06}}, "charge_e": 2.32, "volume_Å³": 7.3, "moment_μB": 0.0}, "at_the_top": {"neighbours": {"N": {"count": 1, "shortest_Å": 1.71, "mean_Å": 1.71}, "Zr": {"count": 4, "shortest_Å": 2.9, "mean_Å": 3.1}}, "charge_e": 0.66, "volume_Å³": 18.9, "moment_μB": 0.0, "atoms_near": "N 1.55 0.28 -0.66; Si -1.11 -2.43 -0.71; N -0.03 -1.78 2.24; Zr -1.00 0.09 2.72; N -2.65 -0.39 1.24; Si -0.05 2.52 1.66; Zr -2.89 -0.30 -0.86; Zr -0.47 -1.10 -3.00; Zr 2.93 1.14 0.76"}, "moving_most_across_the_top": "the guest", "at_the_end": {"neighbours": {"N": {"count": 2, "shortest_Å": 1.75, "mean_Å": 1.78}, "Si": {"count": 1, "shortest_Å": 2.58, "mean_Å": 2.58}, "Zr": {"count": 2, "shortest_Å": 3.12, "mean_Å": 3.18}}, "charge_e": 1.25, "volume_Å³": 17.0, "moment_μB": 0.0}, "jump_Å": 3.29, "neighbours_left_behind": 5, "other_atoms_that_moved_over_1_Å": [], "band": [[0.0, 0.0], [0.1, 0.31], [1.1, 1.88], [1.8, 2.53], [2.5, 2.3], [3.0, 2.27], [3.4, 2.28], [3.3, 2.04]], "other_bands'_tops_eV": ["2.53"], "moved_with_spin": false, "rise_in_the_cell's_pressure_from_start_to_top_GPa": -0.09, "estimated_change_at_a_relaxed_volume_eV": {"barrier": -0.01}}, "notes_on_the_results": {"doubts": ["At the end, a host atom lies over 1 Å from its place in the hop of the host's own atom."]}}, {"hop": 2, "cell": 2, "between_sites_of": "Zr", "barrier_eV": {"r²SCAN": 1.23, "PBEsol": 1.41, "RPBE": 1.01}, "end_over_start_eV": {"r²SCAN": 0.86, "PBEsol": 1.07, "RPBE": 0.8}, "substitution_energy_eV": {"r²SCAN": 2.6, "PBEsol": 2.44, "RPBE": 2.5}, "binding_to_the_vacancy_eV": {"r²SCAN": 0.01, "PBEsol": 0.05, "RPBE": 0.1}, "activation_over_the_host's_own_atom_eV": {"r²SCAN": -0.83, "PBEsol": -0.84, "RPBE": -0.87}, "barrier_of_the_host's_own_atom_eV": {"r²SCAN": 2.05, "PBEsol": 2.2, "RPBE": 1.78}, "vacancy's_formation_energy_with_no_guest_eV": {"r²SCAN": 2.21, "PBEsol": 2.77, "RPBE": 2.02}, "log10_of_the_hop's_rate_per_s": {"100 °C": {"r²SCAN": -3.7, "PBEsol": -6.1, "RPBE": -0.8, "spread": 5.3}, "400 °C": {"r²SCAN": 4.0, "PBEsol": 2.6, "RPBE": 5.6, "spread": 3.0}}, "in_r²SCAN": {"with_no_vacancy": {"distance_from_the_site_Å": 0.4, "neighbours": {"N": {"count": 4, "shortest_Å": 1.78, "mean_Å": 1.8}, "Zr": {"count": 6, "shortest_Å": 2.85, "mean_Å": 3.07}}, "charge_e": 3.09, "volume_Å³": 3.6, "moment_μB": 0.0}, "at_the_start": {"neighbours": {"N": {"count": 4, "shortest_Å": 1.75, "mean_Å": 1.79}, "Zr": {"count": 3, "shortest_Å": 2.84, "mean_Å": 2.93}}, "charge_e": 3.1, "volume_Å³": 3.6, "moment_μB": 0.0, "atoms_near": "N 0.41 -1.20 -1.20; N 1.58 0.57 0.60; N -0.44 -0.77 1.56; N -1.28 1.28 -0.12; N 0.73 1.50 -2.21; Zr -1.30 1.16 2.24; Zr 1.59 -1.45 1.88; Zr 2.54 1.36 -1.15; Si -2.61 -1.13 -1.74; Zr -1.41 1.86 -2.40; Zr 0.93 -0.26 -3.41"}, "at_the_top": {"neighbours": {"N": {"count": 2, "shortest_Å": 1.68, "mean_Å": 1.68}, "Si": {"count": 1, "shortest_Å": 2.31, "mean_Å": 2.31}, "Zr": {"count": 2, "shortest_Å": 3.01, "mean_Å": 3.12}}, "charge_e": 1.95, "volume_Å³": 9.9, "moment_μB": 0.0, "atoms_near": "N 1.34 -0.24 -0.98; N 0.16 0.33 1.64; Si -1.71 0.29 -1.53; N -0.55 -2.65 -0.41; Zr 0.57 -2.07 -2.12; N -1.05 3.03 0.08; Zr 2.42 0.18 2.12; N 2.37 2.06 1.20; Zr -0.47 2.50 2.26; N 1.39 2.74 -1.85"}, "moving_most_across_the_top": "N, 2.7 Å from the guest", "at_the_end": {"neighbours": {"N": {"count": 4, "shortest_Å": 1.75, "mean_Å": 1.78}, "Zr": {"count": 3, "shortest_Å": 2.81, "mean_Å": 2.88}}, "charge_e": 3.12, "volume_Å³": 3.5, "moment_μB": 0.0, "cell's_moment_μB": 0.2}, "jump_Å": 2.42, "neighbours_left_behind": 4, "other_atoms_that_moved_over_1_Å": ["N 1.3"], "band": [[0.0, 0.0], [0.4, 0.49], [1.0, 0.32], [1.2, 0.71], [1.4, 0.99], [1.6, 1.28], [2.0, 0.42], [2.1, 0.72], [2.4, 1.07], [2.4, 0.92]], "band's_warnings": ["neb_end_point"], "moved_with_spin": false, "rise_in_the_cell's_pressure_from_start_to_top_GPa": 0.87, "estimated_change_at_a_relaxed_volume_eV": {"barrier": 0.06}}}, {"hop": 3, "cell": 2, "between_sites_of": "Zr", "no_binding": "The guest's places with and without the vacancy are 1.0 Å apart, so the difference between two sites might count as binding.", "barrier_eV": {"r²SCAN": 0.54, "PBEsol": 0.28, "RPBE": 0.48}, "end_over_start_eV": {"r²SCAN": -0.67, "PBEsol": -1.02, "RPBE": -0.51}, "substitution_energy_eV": {"r²SCAN": 2.24, "PBEsol": 2.28, "RPBE": 2.16}, "barrier_of_the_host's_own_atom_eV": {"r²SCAN": 0.39, "PBEsol": 0.32, "RPBE": 0.45}, "vacancy's_formation_energy_with_no_guest_eV": {"r²SCAN": 4.47, "PBEsol": 4.95, "RPBE": 3.87}, "log10_of_the_hop's_rate_per_s": {"100 °C": {"r²SCAN": 5.6, "PBEsol": 9.1, "RPBE": 6.4, "spread": 3.5}, "400 °C": {"r²SCAN": 9.1, "PBEsol": 11.1, "RPBE": 9.5, "spread": 2.0}}, "in_r²SCAN": {"with_no_vacancy": {"distance_from_the_site_Å": 0.4, "neighbours": {"N": {"count": 4, "shortest_Å": 1.72, "mean_Å": 1.77}, "Zr": {"count": 4, "shortest_Å": 2.83, "mean_Å": 2.91}}, "charge_e": 3.12, "volume_Å³": 3.4, "moment_μB": 0.0, "cell's_moment_μB": 0.3}, "at_the_start": {"neighbours": {"N": {"count": 3, "shortest_Å": 1.77, "mean_Å": 1.82}, "Zr": {"count": 5, "shortest_Å": 2.8, "mean_Å": 2.98}}, "charge_e": 1.85, "volume_Å³": 10.6, "moment_μB": 0.0}, "at_the_top": {"neighbours": {"N": {"count": 4, "shortest_Å": 1.8, "mean_Å": 1.85}, "Zr": {"count": 3, "shortest_Å": 2.68, "mean_Å": 2.73}}, "charge_e": 2.45, "volume_Å³": 8.1, "moment_μB": 0.1, "cell's_moment_μB": 0.2}, "moving_most_across_the_top": "N, 2.0 Å from the guest", "at_the_end": {"neighbours": {"N": {"count": 4, "shortest_Å": 1.75, "mean_Å": 1.79}, "Zr": {"count": 4, "shortest_Å": 2.91, "mean_Å": 3.09}}, "charge_e": 3.1, "volume_Å³": 3.9, "moment_μB": 0.0}, "jump_Å": 2.48, "neighbours_left_behind": 5, "other_atoms_that_moved_over_1_Å": ["N 1.1"], "band": [[0.0, 0.0], [0.3, 0.28], [0.8, 0.46], [1.3, 0.49], [1.3, -0.23], [1.2, -0.47], [1.2, -0.48], [1.4, -0.23], [1.8, -0.35], [2.1, -0.25], [2.5, -0.77]], "moved_with_spin": false, "rise_in_the_cell's_pressure_from_start_to_top_GPa": -0.21, "estimated_change_at_a_relaxed_volume_eV": {"barrier": 0.0}}}, {"hop": 4, "cell": 3, "between_sites_of": "Zr", "barrier_eV": {"PBEsol": 1.8, "RPBE": 2.03}, "end_over_start_eV": {"r²SCAN": 0.52, "PBEsol": 0.52, "RPBE": 0.52}, "substitution_energy_eV": {"r²SCAN": 2.73, "PBEsol": 2.5, "RPBE": 2.58}, "binding_to_the_vacancy_eV": {"r²SCAN": 0.6, "PBEsol": 0.65, "RPBE": 0.53}, "activation_over_the_host's_own_atom_eV": {"PBEsol": -1.68, "RPBE": -1.08}, "barrier_of_the_host's_own_atom_eV": {"r²SCAN": 2.83, "PBEsol": 2.83, "RPBE": 2.58}, "vacancy's_formation_energy_with_no_guest_eV": {"r²SCAN": 5.22, "PBEsol": 5.4, "RPBE": 4.23}, "log10_of_the_hop's_rate_per_s": {"100 °C": {"r²SCAN": -15.3, "PBEsol": -11.4, "RPBE": -14.5, "spread": 3.9}, "400 °C": {"r²SCAN": -2.5, "PBEsol": -0.3, "RPBE": -2.0, "spread": 2.2}}, "in_r²SCAN": {"with_no_vacancy": {"distance_from_the_site_Å": 0.3, "neighbours": {"N": {"count": 4, "shortest_Å": 1.74, "mean_Å": 1.79}, "Zr": {"count": 1, "shortest_Å": 2.96, "mean_Å": 2.96}}, "charge_e": 3.1, "volume_Å³": 4.0, "moment_μB": 0.0}, "at_the_start": {"neighbours": {"N": {"count": 4, "shortest_Å": 1.72, "mean_Å": 1.77}, "Zr": {"count": 1, "shortest_Å": 2.92, "mean_Å": 2.92}}, "charge_e": 3.13, "volume_Å³": 3.8, "moment_μB": 0.0, "atoms_near": "N 0.40 1.16 1.20; N 1.08 -1.34 0.46; N -1.62 -0.54 0.49; N 0.44 0.67 -1.63; Zr 1.19 -0.34 2.65; N -2.04 -0.91 -2.45; Zr -3.12 -1.05 -0.72; Zr 3.19 -1.48 -0.15; Zr 0.73 -3.45 0.32; Zr 1.54 2.80 -1.57; Zr 1.49 2.60 1.95"}, "at_the_top": {"neighbours": {"N": {"count": 3, "shortest_Å": 1.67, "mean_Å": 1.72}, "Zr": {"count": 2, "shortest_Å": 3.18, "mean_Å": 3.24}}, "charge_e": 2.99, "volume_Å³": 4.8, "moment_μB": 0.0, "atoms_near": "N 0.85 0.68 1.27; N -1.18 -1.12 0.56; N 0.79 0.12 -1.58; N -1.72 1.92 -0.18; N 1.78 -1.94 0.83; Zr -2.61 -1.63 -0.81; Zr 1.71 -0.88 2.68; N -1.53 -1.60 -2.49; Zr -0.86 0.42 -3.21; Zr 2.16 2.01 1.80"}, "moving_most_across_the_top": "the guest", "at_the_end": {"neighbours": {"N": {"count": 4, "shortest_Å": 1.72, "mean_Å": 1.77}, "Zr": {"count": 3, "shortest_Å": 2.95, "mean_Å": 3.17}}, "charge_e": 3.15, "volume_Å³": 3.6, "moment_μB": 0.0}, "jump_Å": 2.75, "neighbours_left_behind": 2, "other_atoms_that_moved_over_1_Å": ["N 1.6"], "band": [[0.0, 0.0], [0.0, 0.06], [0.1, 0.09], [0.1, -0.05], [0.1, 0.43], [0.9, 2.08], [1.5, 1.56], [2.1, 0.64], [2.1, 0.68], [2.4, 0.94], [2.8, 0.5]], "band's_warnings": ["neb_end_point"], "moved_with_spin": false, "rise_in_the_cell's_pressure_from_start_to_top_GPa": -0.74, "estimated_change_at_a_relaxed_volume_eV": {"barrier": 0.01}}, "notes_on_the_results": {"doubts": ["At the end, a host atom lies over 1 Å from its place in the hop of the host's own atom."]}}], "run_times": ["r²SCAN relaxations and elastic bands in our DFT code, for a hop into a vacancy, 4 runs (111 atoms): 23 to 46 s each on one H200.", "searches for lower electronic states, and single points in r²SCAN, PBEsol and RPBE, in our DFT code, 7 runs (111 to 112 atoms): 25 to 129 s each on one H200.", "a search for paths on the learned potential PET-MAD-S 1.6, 4 runs (111 atoms): 592 to 727 s each on 4 vCPUs (AMD EPYC, Intel Xeon).", "r²SCAN relaxations and elastic bands in our DFT code, for a hop into a vacancy, 4 runs (111 atoms): 30 to 48 s each on one H100.", "searches for lower electronic states, and single points in r²SCAN, PBEsol and RPBE, in our DFT code, 8 runs (111 to 112 atoms): 31 to 103 s each on one H100.", "r²SCAN relaxations in our DFT code, of a guest on the host's site, 4 runs (112 atoms): 131 to 492 s each on 8 vCPUs (AMD EPYC 9755, Intel Xeon).", "r²SCAN relaxation of an element's crystal in our DFT code, 2 runs (2 atoms): 6 to 12 s each on 8 vCPUs (AMD EPYC).", "PBEsol relaxation of an element's crystal in our DFT code, 2 runs (2 atoms): 5 to 8 s each on 8 vCPUs (AMD EPYC).", "RPBE relaxation of an element's crystal in our DFT code, 2 runs (2 atoms): 6 to 9 s each on 8 vCPUs (AMD EPYC)."]}